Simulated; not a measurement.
{"formula": "Y6BiP2Te3", "space_group": "C2/m", "property": "relaxed structure and formation energy", "method": {"name": "r²SCAN+rVV10", "program": "dft"}, "notes": ["A learned potential took the relaxation's first steps, and DFT finished it. No distortion of lower symmetry was looked for, except any that an order of spins or orbitals brings, so the crystal may be unstable against one.", "The values with spin–orbit coupling rest on a further run, with no atom moved. All the others leave it out.", "The hull is built from a list of measured and predicted phases of these elements, in the same method. Most of those were relaxed by a learned potential and then loosely by DFT, which in a few left the potential's cell as it was.", "In our tests the cohesive energies of 22 transition metals missed by 0.4 eV per atom on average, and a compound carries its elements' errors in proportion.", "Without spin–orbit coupling, which lowers free atoms of Tl, Pb, Bi and Po, the cohesive energy is too high.", "The states at the Fermi level are averaged over about 0.1 eV.", "A label such as Y1 counts that element's sites, in the structure's order.", "Our list of phases has no other structure of this formula, so none was compared."], "structure": {"cell": {"a": 18.654, "b": 4.198, "c": 8.602, "beta": 104.25}, "sites": [["Y", "4i", 0.1715, 0, 0.1222], ["Y", "4i", 0.1771, 0, 0.5646], ["Y", "4i", 0.4829, 0, 0.741], ["Bi", "2a", 0, 0, 0], ["P", "4i", 0.3304, 0, 0.6612], ["Te", "2c", 0, 0, 0.5], ["Te", "4i", 0.339, 0, 0.1658]], "relaxed_in": "r²SCAN+rVV10", "before_relaxation": {"source": "a calculated one from the Alexandria database", "space_group": "C2/m", "cell": {"a": 18.77, "b": 4.216, "c": 8.653, "beta": 104.24}, "sites": [["Y", "4i", 0.1726, 0, 0.1235], ["Y", "4i", 0.1774, 0, 0.5643], ["Y", "4i", 0.4817, 0, 0.7396], ["Bi", "2a", 0, 0, 0], ["P", "4i", 0.33, 0, 0.6608], ["Te", "2c", 0, 0, 0.5], ["Te", "4i", 0.3398, 0, 0.1661]]}}, "values": {"formation_energy_eV_per_atom": -1.658, "energy_above_hull_meV_per_atom": 26, "cohesive_energy_eV_per_atom": 5.26, "band_gap_eV": 0.0, "states_at_fermi_level_per_eV_per_atom": 0.28, "unenhanced_sommerfeld_coefficient_mJ_per_K2_per_mol_of_atoms": 0.67, "density_g_per_cm3": 6.04, "volume_Å3_per_atom": 27.2, "magnetic_order": "none", "formation_energy_with_spin_orbit_eV_per_atom": -1.65, "band_gap_with_spin_orbit_eV": 0.0, "states_at_fermi_level_with_spin_orbit_per_eV_per_atom": 0.28, "dimensions_of_bonding": 3, "is_polar": false, "nearest_neighbours_Å": {"Y–P": 2.76, "Y–Bi": 3.02, "Y–Te": 3.02}, "neighbours": {"Y1": "2 P at 2.81 Å, 3 Te (1 at 3.05 and 2 at 3.22 Å) and 1 Bi at 3.11 Å", "Y2": "3 P (1 at 2.78 and 2 at 2.84 Å) and 3 Te (2 at 3.20 and 1 at 3.21 Å) [YP₃Te₃ octahedron, angles 81 to 95°]", "Y3": "1 P at 2.76 Å, 2 Bi at 3.02 Å and 3 Te (2 at 3.02 and 1 at 3.22 Å) [YPTe₃, with angles of 84, 88, 96 and 180°]", "Bi": "6 Y (4 at 3.02 and 2 at 3.11 Å) [octahedron, angles 81 to 99°]", "P": "6 Y at 2.76 to 2.84 Å", "Te1": "6 Y (4 at 3.02 and 2 at 3.21 Å)", "Te2": "6 Y (1 at 3.05, 2 at 3.20 and 3 at 3.22 Å)"}, "shortest_distances_of_other_pairs_Å": {"Y–Y": 3.78}, "lowest_mixture_of_other_formulas": [{"formula": "Y2PTe", "space_group": "P6_3/mmc", "share_of_atoms": 0.611, "formation_energy_eV_per_atom": -1.838, "structure_is_by_analogy": true}, {"formula": "Y4Bi3Te", "space_group": "I4/mmm", "share_of_atoms": 0.222, "formation_energy_eV_per_atom": -1.272, "structure_is_from": "Alexandria"}, {"formula": "Y6PTe5", "space_group": "C2/m", "share_of_atoms": 0.167, "formation_energy_eV_per_atom": -1.667, "structure_is_by_analogy": true}], "energy_above_that_mixture_meV_per_atom": 26}, "notes_on_the_results": {"notes": ["Through its 2 P and 3 Te, Y1 shares edges with 8 Y, and corners with 9 Y (Y–P/Te–Y 91 to 177°). Through its 3 P and 3 Te, Y2 shares edges with 12 Y, and corners with 6 Y (Y–P/Te–Y 171 to 180°). Through its 1 P and 3 Te, Y3 shares edges with 5 Y, and corners with 10 Y (Y–P/Te–Y 88 to 180°). That count leaves out Bi.", "The formation energy is relative to hcp Y (ferromagnetic in r²SCAN+rVV10, unlike the real metal; the moments lower that metal by about 40 meV per Y atom), rhombohedral Bi, black P (measured enthalpies usually start from red P or else from white P, which lies higher) and trigonal Te.", "No lower state came from starting with parallel spins."], "on_the_method": {"known_error": "On compounds with a large volume per atom in our tests, it missed measured formation enthalpies by 0.06 eV per atom and volumes by 1.7% on average. Its competing phases and elements may have used any of our builds. Put on one zero, their energies agreed within 0.13 meV per atom in nine of ten, but about one magnetic run in fifty ended in another state."}}, "run_times": {"relaxation_and_ground_state": ["The learned potential PET-MAD, first guess at the structure, which DFT may not use (12 atoms): 10 s on 4 vCPUs (AMD EPYC).", "r²SCAN+rVV10 single point (12 atoms, 36 k-points, spin-polarised): 30 s on 4 vCPUs (AMD EPYC).", "r²SCAN+rVV10 single point, 4 runs (12 atoms): from 7 s (108 k-points, light settings) to 15 s (288 k-points) on 16 vCPUs (AMD EPYC), summing to 46 s.", "r²SCAN+rVV10 relaxation (12 atoms, 135 k-points, 5 steps): 17 s on 16 vCPUs (AMD EPYC).", "r²SCAN+rVV10 single point with band energies (12 atoms, 160 k-points, bands at 225 k-points): 17 s on 16 vCPUs (AMD EPYC).", "r²SCAN+rVV10 single point with density of states (12 atoms, 80 k-points, 640-point k-mesh for the density of states): 17 s on 16 vCPUs (AMD EPYC).", "r²SCAN+rVV10+SOC single point with density of states (12 atoms, 80 k-points, 640-point k-mesh for the density of states): 58 s on 16 vCPUs (AMD EPYC).", "Together these used 44 vCPU-minutes."]}}